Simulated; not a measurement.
{"material": "ZrO2 with Ce on 6.25% of the cation sites, as a (111) film at -1% biaxial strain", "series": ["Fluorite oxides with 2 Ce on cation sites, in a cell of 32 formula units, as a (111) film at -1% strain: the host changes", "ZrO2 with 2 X on cation sites, in a cell of 32 formula units, as a (111) film at -1% strain: the element X changes", "ZrO2 with 2 Ce on cation sites, in a cell of 32 formula units, as a (111) film: the strain changes"], "method": "Plane-wave PAW DFT in our DFT code, with static nuclei, in a neutral periodic cell of 32 formula units, Zr30Ce2O64. Structures were searched with the learned potential PET-MAD, which also proposed the steps, and relaxed on r²SCAN+rVV10's forces at the k-point (¼, ¼, ¼). Values in r²SCAN, PBEsol and LDA are each relaxed again in that functional, on its own lattice, and HSE06's are single points on the r²SCAN+rVV10 structures. Energies, gaps and charges are taken on four k-points that include Γ, after a search for lower electronic states, which also tries spin in the main method, and in the others if the gap is narrow. A gap is between the last filled and the first empty level there, a defect's included. The smooth cutoff is centred at 570 eV, or 510 eV in HSE06. The film is a bulk cell with no surfaces, whose plane is held at this strain from the same composition's stress-free polar phase (positive is tensile). It can stretch and shear out of that plane. The polar phase's long axis is a, its polar and spacer layers alternate along b, and its polar axis is c. Space groups are those of the pure oxides. The starting state was tested for a plateau by relaxing its atoms further, towards 0.001 eV/Å, and then its cell if they moved, and any fall of over 0.5 meV per formula unit was kept. The reversed states and any minimum on a route weren't tested so. The cations are in one fixed quasi-random arrangement. Coordinations are Hoppe's effective ones, with their weighted bond lengths. The dopants' and vacancies' sites aren't searched again in the reversed state, so it can differ in energy. Uniform reversal is a climbing elastic band on which the rows of anions along c are held in step, as is the ions' net shift along a and b. The atoms are otherwise free. A barrier is its top over the starting state. That top wasn't tested for a second unstable direction, so a lower way may lie beside it. The polarisation is half the charge that a reversal moves along c, by Berry phases. Those phases, and the images' and the reversed state's energies, are at (¼, ¼, ¼). The steepest slope is the field along c at which the band's own path would run downhill throughout. Nothing is relaxed in a field, so it only estimates the intrinsic coercive field. Real films switch by nuclei and moving walls, at lower fields. The free path holds no atoms, and its barrier depends on the cell's size. It was searched with PET-MAD, on which its way between the saddles rests. The other methods have only the saddle that is highest in the main one.", "known_errors": ["The checks against measurements give mean differences, for r²SCAN+rVV10 unless another method is named. Our marks were set beforehand. A value's is in brackets, and changes between compositions or stresses have to be within 50% of their size, with 80% going the right way.", "The polarisation by the tetragonal route, against spontaneous ones inferred from Y-doped HfO2 films: 12% off on 3 values (mark 20%). This met our marks.", "That polarisation, against √3 times the remanent one of (111) HfO2 films with Ce, Y or Zr: 2.1 times as large on 5 values (mark 20%); the changes are 46% off; 2 of 2 go the right way. This missed our marks. A remanent value counts only the part of a film that is polar and switches.", "The steepest slope of a uniform reversal's energy against its polarisation, on the route where it's least, against the coercive fields along c of (111) HfO2 films with Ce, Y or Zr: 7.7 times as large on 5 values (mark 50%). This missed our marks. Films switch by nuclei and moving walls.", "Barriers have no measured values. Other dopants weren't checked, nor the effects of vacancies or strain.", "VASP's r²SCAN+rVV10 differs by 4% on 22 barriers (of 74 meV per formula unit on average).", "In undoped crystals, on 24 barriers (of 106 meV per formula unit on average), the differences from the RPA are 5% for r²SCAN+rVV10, 7% for r²SCAN, 5% for PBEsol, 9% for LDA and 12% for HSE06.", "The free path is searched twice, the second time harder, and the lower sound one is kept. ", "Our DFT code warns that the Berry phases' mesh is coarse, but 2×2×4 k-points changed 15 polarisations by 0.3% at most.", "Another quasi-random arrangement of the dopants changed 48 uniform barriers by 11% on average, and 37 meV per formula unit at most."], "starting_state": {"r²SCAN+rVV10": {"a_b_c_A": [5.261, 5.074, 5.099], "angles_deg": [89.1, 89.3, 89.3], "volume_per_cation_site_A3": 34.02, "by_element": {"Ce": {"coordination": 6.7, "bond_A": 2.261, "bader_charge_e": 2.41}, "Zr": {"coordination": 6.8, "bond_A": 2.143, "bader_charge_e": 2.69}, "O": {"coordination": 3.4, "bond_A": 2.147, "bader_charge_e": -1.34}}, "mean_anion_shifts_from_fluorite_A": {"tetragonal_along_a": 0.349, "polar_along_c": 0.283, "antipolar_along_c": 0.278}, "mean_stress_in_the_plane_GPa": -3.6}, "gap_eV": {"r²SCAN+rVV10": 2.4, "HSE06": 4.02}}, "uniform_reversal": {"by the tetragonal structure": {"motion": "The threefold oxygens go back through their fluorite sites, and the same layers end polar.", "barrier_meV_per_formula_unit": {"r²SCAN+rVV10": 35.4, "r²SCAN": 33.7, "PBEsol": 33.2, "HSE06": 32.9}, "polarisation_uC_per_cm2": {"r²SCAN+rVV10": 53.1, "r²SCAN": 51.1, "PBEsol": 53.5, "LDA": 55.2}, "steepest_slope_as_a_field_there_and_back_MV_per_cm": {"r²SCAN+rVV10": [8.0, 8.4], "r²SCAN": [7.6, 7.8], "PBEsol": [7.6, 8.0], "LDA": [9.1, 8.0]}, "reversed_state's_energy_meV_per_formula_unit": {"r²SCAN+rVV10": 5.1, "r²SCAN": 5.2, "PBEsol": 4.9, "LDA": 5.2}, "r²SCAN+rVV10": {"tetragonal_minimum": "yes", "polarisation_normal_to_the_film_uC_per_cm2": 31.3, "anions'_mean_travel_against_the_cations_A": 0.574, "effective_charge_of_an_anion_over_that_travel_e": -1.97, "images": {"charge_switched_uC_per_cm2": [0.0, 7.2, 14.2, 21.2, 27.0, 39.4, 52.2, 67.7, 79.8, 85.1, 91.7, 98.9, 106.3], "energy_meV_per_formula_unit": [0.0, 5.6, 17.2, 26.8, 29.5, 20.9, 12.7, 25.0, 35.4, 33.0, 23.7, 11.3, 5.1], "largest_force_left_eV_per_A": 0.04}}, "top": {"r²SCAN+rVV10": {"a_b_c_A": [5.256, 5.09, 5.106], "angles_deg": [88.9, 89.3, 89.2], "volume_per_cation_site_A3": 34.13, "by_element": {"Ce": {"coordination": 7.1, "bond_A": 2.274, "bader_charge_e": 2.41}, "Zr": {"coordination": 6.4, "bond_A": 2.134, "bader_charge_e": 2.69}, "O": {"coordination": 3.2, "bond_A": 2.141, "bader_charge_e": -1.34}}, "mean_anion_shifts_from_fluorite_A": {"tetragonal_along_a": 0.3, "polar_along_c": -0.139, "antipolar_along_c": -0.105}, "mean_stress_in_the_plane_GPa": -3.4}, "gap_eV": {"r²SCAN+rVV10": 2.61, "HSE06": 4.19}}}, "with the layers changing roles": {"motion": "The spacer layers turn polar as the polar ones turn into spacers. Halfway is the Pbcn structure, or the tetragonal one where the antipolar shift vanishes.", "barrier_meV_per_formula_unit": {"r²SCAN+rVV10": 29.9, "r²SCAN": 29.0, "PBEsol": 28.1, "HSE06": 28.3}, "polarisation_uC_per_cm2": {"r²SCAN+rVV10": 52.5, "r²SCAN": 50.5, "PBEsol": 52.9, "LDA": 54.5}, "steepest_slope_as_a_field_there_and_back_MV_per_cm": {"r²SCAN+rVV10": [8.2, 8.2], "r²SCAN": [7.6, 7.6], "PBEsol": [8.1, 8.3], "LDA": [7.7, 7.6]}, "reversed_state's_energy_meV_per_formula_unit": {"r²SCAN+rVV10": 0.0, "r²SCAN": 0.0, "PBEsol": 0.0, "LDA": 0.0}, "antipolar_shift_near_halfway_A": {"r²SCAN+rVV10": 0.01, "r²SCAN": 0.01, "PBEsol": 0.0, "LDA": 0.0}, "r²SCAN+rVV10": {"polarisation_normal_to_the_film_uC_per_cm2": 31.0, "anions'_mean_travel_against_the_cations_A": 0.567, "effective_charge_of_an_anion_over_that_travel_e": -1.97, "images": {"charge_switched_uC_per_cm2": [0.0, 5.4, 10.9, 16.4, 22.3, 27.3, 35.3, 43.8, 52.1, 60.9, 69.7, 77.6, 82.7, 88.6, 94.2, 99.6, 105.0], "energy_meV_per_formula_unit": [0.0, 3.5, 11.6, 21.1, 28.2, 30.0, 25.4, 17.3, 13.7, 16.8, 25.2, 30.0, 28.2, 21.1, 11.6, 3.5, 0.0], "largest_force_left_eV_per_A": 0.06}}, "top": {"r²SCAN+rVV10": {"a_b_c_A": [5.254, 5.096, 5.112], "angles_deg": [88.8, 89.2, 89.2], "volume_per_cation_site_A3": 34.2, "by_element": {"Ce": {"coordination": 7.2, "bond_A": 2.281, "bader_charge_e": 2.42}, "Zr": {"coordination": 6.4, "bond_A": 2.136, "bader_charge_e": 2.69}, "O": {"coordination": 3.2, "bond_A": 2.143, "bader_charge_e": -1.34}}, "mean_anion_shifts_from_fluorite_A": {"tetragonal_along_a": 0.298, "polar_along_c": 0.128, "antipolar_along_c": 0.099}, "mean_stress_in_the_plane_GPa": -2.4}, "gap_eV": {"r²SCAN+rVV10": 2.61, "HSE06": 4.16}}}, "across the cation planes": {"motion": "The threefold oxygens go on through a plane of cations, by the Pbcm structure. That moves charge the opposite way to the other two routes.", "barrier_meV_per_formula_unit": {"r²SCAN+rVV10": 125.0, "r²SCAN": 137.7, "PBEsol": 130.7, "LDA": 128.0, "HSE06": 158.2}, "polarisation_uC_per_cm2": {"r²SCAN+rVV10": 67.0, "r²SCAN": 68.4, "PBEsol": 67.2, "LDA": 67.3}, "steepest_slope_as_a_field_there_and_back_MV_per_cm": {"r²SCAN+rVV10": [13.1, 12.9], "r²SCAN": [14.0, 13.7], "PBEsol": [13.9, 13.6], "LDA": [15.1, 14.8]}, "reversed_state's_energy_meV_per_formula_unit": {"r²SCAN+rVV10": 2.5, "r²SCAN": 2.6, "PBEsol": 2.5, "LDA": 2.7}, "r²SCAN+rVV10": {"polarisation_normal_to_the_film_uC_per_cm2": 39.5, "anions'_mean_travel_against_the_cations_A": 0.701, "effective_charge_of_an_anion_over_that_travel_e": -2.03, "images": {"charge_switched_uC_per_cm2": [0.0, 8.1, 18.7, 32.8, 49.1, 67.1, 84.1, 100.2, 114.5, 125.6, 133.9], "energy_meV_per_formula_unit": [0.0, 6.8, 29.9, 68.0, 107.5, 124.9, 110.1, 73.7, 34.7, 9.8, 2.5], "largest_force_left_eV_per_A": 0.03}}, "top": {"r²SCAN+rVV10": {"a_b_c_A": [5.294, 5.026, 5.02], "angles_deg": [90.6, 89.8, 89.5], "volume_per_cation_site_A3": 33.39, "by_element": {"Ce": {"coordination": 6.5, "bond_A": 2.262, "bader_charge_e": 2.4}, "Zr": {"coordination": 6.1, "bond_A": 2.125, "bader_charge_e": 2.67}, "O": {"coordination": 3.0, "bond_A": 2.117, "bader_charge_e": -1.33}}, "mean_anion_shifts_from_fluorite_A": {"tetragonal_along_a": 0.374, "polar_along_c": 0.625, "antipolar_along_c": 0.626}, "mean_stress_in_the_plane_GPa": -1.7}, "gap_eV": {"r²SCAN+rVV10": 2.46, "HSE06": 4.07}}}}, "easiest_uniform_route": {"r²SCAN+rVV10": "with the layers changing roles", "r²SCAN": "with the layers changing roles", "PBEsol": "with the layers changing roles", "HSE06": "with the layers changing roles"}, "lowest_free_path_found": {"search": "PET-MAD relaxed 14 paths, towards 3 reversed states. The one that was kept, by its r²SCAN+rVV10 top, began as the route with the layers changing roles, taken as a moving front. It has 2 high summits in PET-MAD, of which r²SCAN+rVV10 refined 1.", "barrier_meV_per_formula_unit": {"r²SCAN+rVV10": 26.8, "r²SCAN": 26.4, "PBEsol": 24.9, "LDA": 20.5, "HSE06": 26.3}, "r²SCAN+rVV10": {"barrier_eV_per_cell": 0.86, "barrier_over_the_lowest_uniform_one": 0.9, "rows_of_oxygen_at_the_top": {"under a fifth of the way": 8, "on their way": 8, "over four fifths of the way": 0}}, "top": {"r²SCAN+rVV10": {"a_b_c_A": [5.242, 5.102, 5.121], "angles_deg": [88.6, 89.3, 89.2], "volume_per_cation_site_A3": 34.22, "by_element": {"Ce": {"coordination": 7.3, "bond_A": 2.289, "bader_charge_e": 2.42}, "Zr": {"coordination": 6.4, "bond_A": 2.138, "bader_charge_e": 2.69}, "O": {"coordination": 3.2, "bond_A": 2.146, "bader_charge_e": -1.34}}, "mean_anion_shifts_from_fluorite_A": {"tetragonal_along_a": 0.296, "polar_along_c": 0.133, "antipolar_along_c": 0.1}}, "gap_eV": {"r²SCAN+rVV10": 2.55, "HSE06": 4.09}}}, "changes": {"from": "ZrO2 with Ce on 6.25% of the cation sites, as a (111) film at 0% biaxial strain", "the barrier to uniform reversal by the tetragonal structure, in meV per formula unit": {"r²SCAN+rVV10": 1.4, "r²SCAN": 0.6, "PBEsol": 0.9, "HSE06": 0.4, "methods_agree_on_the_sign": "too close to tell"}, "the barrier to uniform reversal with the layers changing roles, in meV per formula unit": {"r²SCAN": -2.5, "PBEsol": -2.5, "HSE06": -3.0, "methods_agree_on_the_sign": "yes"}, "the barrier to uniform reversal across the cation planes, in meV per formula unit": {"r²SCAN+rVV10": -7.7, "r²SCAN": -7.1, "PBEsol": -6.9, "LDA": -9.2, "HSE06": -6.9, "methods_agree_on_the_sign": "yes"}, "the barrier on the lowest free path found, in meV per formula unit": {"r²SCAN+rVV10": -4.0, "r²SCAN": -4.1, "PBEsol": -4.5, "LDA": -4.8, "HSE06": -4.4, "methods_agree_on_the_sign": "yes"}, "the polarisation that reverses by the tetragonal structure, in μC/cm²": {"r²SCAN": 2.3, "PBEsol": 2.0, "LDA": 2.0, "methods_agree_on_the_sign": "yes"}, "the polarisation that reverses across the cation planes, in μC/cm²": {"r²SCAN+rVV10": -1.2, "r²SCAN": -1.3, "PBEsol": -1.0, "LDA": -1.0, "methods_agree_on_the_sign": "yes"}}, "r²SCAN+rVV10_structure_at_the_top_with_the_layers_changing_roles": {"cell_A": [[10.507, 0.117, 0.105], [0.035, 10.19, 0.105], [0.035, 0.117, 10.222]], "fractional_positions": {"Ce": "0.0047 0.9999 0.0155; 0.2478 0.5016 0.2652", "Zr": "0.0045 0.0016 0.5094; 0.9919 0.2496 0.2641; 0.9892 0.2459 0.7581; 0.0063 0.5029 0.0081; 0.0033 0.5016 0.5124; 0.9906 0.7420 0.2586; 0.9919 0.7446 0.7559; 0.2474 0.0036 0.2639; 0.2424 0.0071 0.7589; 0.2589 0.2450 0.0072; 0.2577 0.2456 0.5129; 0.2429 0.5053 0.7615; 0.2615 0.7475 0.0119; 0.2583 0.7517 0.5161; 0.5076 0.0023 0.0079; 0.5083 0.0038 0.5087; 0.4924 0.2457 0.2560; 0.4917 0.2450 0.7566; 0.5059 0.5000 0.0079; 0.5076 0.5066 0.5081; 0.4950 0.7504 0.2579; 0.4922 0.7460 0.7590; 0.7438 0.0081 0.2598; 0.7437 0.0050 0.7600; 0.7570 0.2530 0.0130; 0.7550 0.2494 0.5113; 0.7433 0.5061 0.2606; 0.7421 0.5065 0.7593; 0.7569 0.7466 0.0095; 0.7580 0.7499 0.5098", "O": "0.1488 0.1348 0.1405; 0.1016 0.1308 0.3869; 0.1424 0.1337 0.6353; 0.1113 0.1408 0.8824; 0.0868 0.3858 0.1555; 0.1494 0.3807 0.4147; 0.0837 0.3942 0.6650; 0.1672 0.3949 0.9135; 0.1387 0.6376 0.1316; 0.1025 0.6349 0.3916; 0.1451 0.6340 0.6367; 0.1018 0.6324 0.8837; 0.0974 0.8861 0.1710; 0.1668 0.8946 0.4162; 0.0878 0.8901 0.6592; 0.1662 0.8860 0.9040; 0.3976 0.1138 0.1388; 0.3543 0.1236 0.3867; 0.3940 0.1154 0.6369; 0.3554 0.1137 0.8870; 0.3475 0.3572 0.1472; 0.4076 0.3689 0.4030; 0.3334 0.3578 0.6586; 0.4156 0.3596 0.9040; 0.4004 0.6217 0.1353; 0.3612 0.6286 0.3942; 0.3960 0.6146 0.6420; 0.3530 0.6158 0.8893; 0.3410 0.8615 0.1568; 0.4139 0.8704 0.4034; 0.3386 0.8608 0.6599; 0.4169 0.8583 0.9096; 0.6435 0.1358 0.1381; 0.6040 0.1363 0.3883; 0.6437 0.1338 0.6381; 0.6028 0.1352 0.8879; 0.5911 0.3898 0.1562; 0.6589 0.3915 0.4072; 0.5861 0.3895 0.6562; 0.6632 0.3923 0.9069; 0.6456 0.6354 0.1392; 0.6063 0.6373 0.3884; 0.6441 0.6345 0.6369; 0.6037 0.6347 0.8885; 0.5930 0.8911 0.1567; 0.6639 0.8921 0.4064; 0.5884 0.8892 0.6564; 0.6629 0.8911 0.9071; 0.8891 0.1262 0.1456; 0.8512 0.1169 0.3917; 0.8943 0.1181 0.6383; 0.8496 0.1216 0.8858; 0.8381 0.3670 0.1561; 0.9070 0.3634 0.4077; 0.8357 0.3632 0.6564; 0.9157 0.3584 0.9096; 0.8936 0.6189 0.1367; 0.8535 0.6178 0.3873; 0.8933 0.6186 0.6373; 0.8517 0.6127 0.8883; 0.8424 0.8660 0.1535; 0.9151 0.8597 0.4067; 0.8376 0.8641 0.6531; 0.9066 0.8546 0.9002"}}, "run_times": ["tighter r²SCAN+rVV10 relaxations of the phases in our DFT code, 5 runs (96 atoms): 58 to 183 s each on 8 vCPUs (AMD EPYC, Intel Xeon).", "one route's r²SCAN+rVV10 relaxations and elastic bands in our DFT code, with starts and steps from PET-MAD, 3 runs (96 atoms): 792 to 3,147 s each on 8 vCPUs (AMD EPYC, Intel Xeon).", "a search for paths with PET-MAD, and its r²SCAN+rVV10 saddles in our DFT code, 2 runs (96 atoms): 1,565 to 3,109 s each on 16 vCPUs (Intel Xeon).", "r²SCAN+rVV10 single points in our DFT code, with a search for lower electronic states and Bader charges (96 atoms): 2,051 s on 8 vCPUs (AMD EPYC).", "the phases, bands and saddle relaxed again in r²SCAN, in our DFT code, with steps from PET-MAD (96 atoms): 3,076 s on 8 vCPUs (Intel Xeon).", "tighter r²SCAN relaxations of the phases in our DFT code (96 atoms): 180 s on 8 vCPUs (AMD EPYC).", "r²SCAN single points in our DFT code, with a search for lower electronic states (96 atoms): 1,529 s on 8 vCPUs (Intel Xeon).", "the phases, bands and saddle relaxed again in PBEsol, in our DFT code, with steps from PET-MAD (96 atoms): 1,389 s on 8 vCPUs (AMD EPYC).", "tighter PBEsol relaxations of the phases in our DFT code (96 atoms): 164 s on 8 vCPUs (AMD EPYC).", "PBEsol single points in our DFT code, with a search for lower electronic states (96 atoms): 275 s on 8 vCPUs (AMD EPYC).", "the phases, bands and saddle relaxed again in LDA, in our DFT code, with steps from PET-MAD (96 atoms): 2,433 s on 8 vCPUs (AMD EPYC).", "tighter LDA relaxations of the phases in our DFT code (96 atoms): 234 s on 8 vCPUs (Intel Xeon).", "LDA single points in our DFT code, with a search for lower electronic states (96 atoms): 295 s on 8 vCPUs (AMD EPYC).", "HSE06 single points in our DFT code, with a search for lower electronic states (96 atoms): 84 s on one H100.", "r²SCAN+rVV10 single points in our DFT code, with a search for lower electronic states and Berry phases (96 atoms): 2,697 s on 8 vCPUs (AMD EPYC).", "r²SCAN single points in our DFT code, with a search for lower electronic states and Berry phases (96 atoms): 1,782 s on 8 vCPUs (AMD EPYC).", "PBEsol single points in our DFT code, with a search for lower electronic states and Berry phases (96 atoms): 2,820 s on 8 vCPUs (Intel Xeon).", "LDA single points in our DFT code, with a search for lower electronic states and Berry phases (96 atoms): 918 s on 8 vCPUs (AMD EPYC)."]}